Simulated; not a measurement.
{"material": "amorphous As₃₈Te₆₂", "nominal_atomic_percent": {"As": 38.0, "Te": 62.0}, "how_its_cells_were_made": "A learned potential (a NEP) cooled 6 melts of about 100 atoms (starting temperature 1200 K) at 0.7 K/ps, under 0.3 GPa, and another, PET-MAD, annealed them. VASP, in r²SCAN+rVV10 without spin, then relaxed each glass's atoms and volume at 0 K. The melts were cooled under a load, which was chosen to bring six trial glasses near their measured densities. So fast a quench leaves more disorder than a real glass has, and the composition may really crystallise or unmix.", "cell": "Number 3 of 6. One cell's values scatter about the glass's.", "atoms_in_the_cell": {"As": 38, "Te": 62}, "structure": {"method": "A learned potential's quench, last relaxed in r²SCAN+rVV10 by our DFT code.", "cubic_cell_side_angstrom": 14.898, "positions_angstrom": {"As": [[9.33, 6.4, 7.96], [3.86, 9.15, 0.67], [1.67, 11.32, 4.12], [4.81, 6.04, 11.16], [7.78, 6.2, 9.95], [14.79, 5.26, 0.17], [8.07, 3.71, 10.01], [13.31, 1.42, 6.62], [0.83, 0.9, 6.56], [12.59, 8.36, 14.28], [6.98, 1.89, 5.21], [5.56, 6.43, 8.82], [0.66, 5.18, 3.66], [9.27, 4.07, 7.07], [11.6, 6.11, 8.98], [13.54, 7.11, 1.31], [8.02, 8.58, 4.55], [10.98, 4.99, 14.3], [7.28, 0.9, 13.38], [0.98, 2.39, 8.51], [12.57, 6.35, 12.87], [13.3, 11.17, 12.44], [0.19, 2.8, 3.09], [4.97, 9.63, 7.42], [3.31, 7.47, 13.82], [1.96, 5.59, 1.58], [13.44, 3.62, 1.51], [5.1, 1.26, 14.77], [9.88, 3.78, 11.63], [11.43, 3.75, 9.71], [5.96, 9.65, 3.69], [7.5, 2.43, 2.38], [10.39, 8.14, 0.65], [9.63, 1.28, 3.0], [4.31, 8.4, 11.74], [11.33, 6.04, 1.65], [4.36, 2.98, 13.16], [10.9, 10.6, 11.92]], "Te": [[2.27, 2.13, 1.53], [4.37, 1.66, 5.3], [13.23, 4.05, 6.35], [4.62, 8.08, 5.3], [7.8, 9.54, 10.43], [13.43, 10.2, 3.01], [8.94, 6.61, 14.02], [9.98, 10.11, 3.59], [5.73, 4.69, 14.5], [11.15, 13.57, 5.73], [4.08, 12.23, 10.22], [6.94, 13.12, 1.39], [13.01, 7.44, 5.16], [14.0, 10.7, 9.94], [7.54, 0.55, 7.43], [11.35, 9.46, 6.08], [1.53, 13.25, 2.35], [14.37, 11.83, 1.01], [2.54, 10.68, 7.77], [1.98, 11.25, 12.16], [13.33, 1.47, 14.89], [3.18, 12.73, 5.73], [14.26, 11.76, 5.42], [0.95, 8.67, 13.45], [0.85, 7.75, 10.73], [4.33, 14.42, 3.51], [2.26, 5.35, 11.11], [10.94, 7.41, 11.14], [1.75, 8.23, 2.01], [5.9, 13.12, 12.18], [10.28, 0.45, 7.67], [10.35, 0.97, 0.48], [1.1, 2.1, 13.92], [4.04, 13.83, 14.22], [8.25, 9.87, 6.86], [8.09, 12.32, 9.97], [1.1, 13.85, 13.15], [1.55, 6.29, 7.46], [10.91, 12.02, 0.2], [6.23, 2.18, 11.29], [8.59, 13.8, 3.52], [4.31, 14.49, 8.54], [0.2, 13.56, 7.81], [13.58, 3.67, 11.17], [6.89, 4.51, 5.86], [11.24, 11.09, 9.34], [6.04, 11.69, 6.18], [10.74, 4.42, 4.88], [3.05, 1.56, 9.91], [8.25, 2.99, 14.72], [5.86, 7.81, 1.73], [9.98, 1.16, 11.74], [6.55, 9.17, 12.87], [0.39, 8.58, 6.45], [12.79, 0.41, 4.24], [8.18, 4.87, 3.05], [13.15, 13.78, 12.53], [8.5, 10.8, 0.88], [14.12, 1.18, 10.05], [2.6, 4.78, 5.35], [9.54, 12.72, 12.6], [5.1, 3.94, 8.14]]}}, "density": {"method": "The volume that VASP's r²SCAN+rVV10 gave after the learned potential's quench.", "known_error": "It was about 4% under the measured density in 32 chalcogenide glasses and films.", "g_per_cm3": 5.4}, "thermal_conductivity": {"method": "Calculated by the harmonic theory of Allen and Feldman, in r²SCAN+rVV10 without spin, by our plane-wave PAW DFT code. That relaxed the cell's atoms again at its volume, to 0.003 eV/Å, and found its force constants by perturbation theory, at 300 eV and Γ. They were interpolated to 4×4×4 wavevectors. The long-ranged forces of the Born charges are left out in this cell, where the filled and empty levels at that k-point, which may be a defect's, lie within 0.5 eV, and the levels there are smeared by 0.05 eV. A mode's diffusivity sums its couplings to the others by the heat flux, and we gave that sum's delta function a Gaussian's standard deviation of 0.3 meV, which is four spacings of the lower half of the modes. The modes have Bose–Einstein statistics, and the structure is frozen at every temperature. Anharmonicity, the long free paths of sound waves, any electrons' heat and a film's interfaces are left out.", "known_error": "It usually reads low, and it failed its check on changes. For about 35 chalcogenide glasses and films at room temperature, it gave a median of about 0.75 of the measured value, and 0.6 to 1.15 for eight in ten. Most bulk selenides read about 0.7, as did Ge₂Sb₂Te₅, the best-measured film, while one laboratory's films and two Te-rich glasses mostly read high. It followed the changes among bulk Ge–Ga–Se glasses, but among like tellurides it did worse than assuming none. Other temperatures are unchecked, and many such glasses soften or crystallise below 600 K.", "cautions": ["Some of these results are doubtful; see the notes after them."], "at_300_k_w_per_m_k": 0.134, "along_x_y_and_z_at_300_k_w_per_m_k": [0.16, 0.115, 0.126], "by_temperature_w_per_m_k": {"100 K": 0.127, "150 K": 0.131, "200 K": 0.133, "250 K": 0.134, "300 K": 0.134, "400 K": 0.135, "500 K": 0.135, "600 K": 0.135}, "notes_on_the_results": {"cautions": ["In this cell, some interpolated modes away from Γ are imaginary, and are left out."]}}, "run_times": ["r²SCAN+rVV10 relaxation, perturbation theory and Allen–Feldman sums in our DFT code (100 atoms): 3,305 s on 16 vCPUs (AMD EPYC)."]}